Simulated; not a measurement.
{"formula": "U4PSe3", "space_group": "P2/m", "property": "Bader charges", "method": {"name": "r²SCAN, with Bader's analysis of the density", "program": "our DFT code", "known_error": "In our tests on over 100 crystals, our DFT code's and VASP's mean charges of an element differed by 0.01 e in the median, and by about 0.3 e at most, in perchlorates, where our DFT code's match a calculation with all the electrons."}, "notes": ["Sites are numbered by element in the order of the structure's list, and are given only where an element's atoms differ by 0.05 e or more.", "A Bader charge is not an oxidation state: in a salt it's usually smaller, and in an alloy it also counts how the atoms share the space.", "Our own script averages the atoms' charges, and gives any maximum of the density on a bond between two like atoms of a non-metal or metalloid to those atoms.", "Electrons between the atoms, as in an electride, count as an atom's unless the density has a maximum there.", "The values leave out spin–orbit coupling.", "The remaining notes are on the crystal's structure and ground state.", "A partly filled 5f shell has several states in r²SCAN, and a calculation can end in one that is up to 0.1 eV per atom above the lowest, with another gap and another ranking of the magnetic orders. In our tests, r²SCAN's volumes for metals with moments on uranium ran from 4% too small to 7% too large. An order of the 5f electrons can distort a crystal far more here than it really does: in our tests it strained a cubic one by 3.5%.", "DFT can miss strong correlation in the 5f bands of uranium, so the real states at the Fermi level may be quite different.", "r²SCAN can give a metal moments that are too large, or that the real one lacks, and can choose the wrong order."], "caution": "The crystal's structure or ground state is in some doubt; see the notes after the results.", "structure": {"cell": {"a": 6.928, "b": 3.981, "c": 7.503, "beta": 107.69}, "sites": [["U", "2m", 0.2449, 0, 0.757], ["U", "2n", 0.2398, 0.5, 0.2389], ["P", "1a", 0, 0, 0], ["Se", "1e", 0.5, 0.5, 0], ["Se", "1f", 0, 0.5, 0.5], ["Se", "1g", 0.5, 0, 0.5]], "relaxed_in": "r²SCAN", "starting_structure": "a calculated one from the Alexandria database"}, "values": {"mean_charges_e": {"U": 1.53, "P": -1.8, "Se": -1.44}, "charges_of_unlike_sites_e": {"Se1": -1.48, "Se2": -1.43, "Se3": -1.41}, "mean_basin_volumes_Å3": {"U": 22.5, "P": 25.9, "Se": 27.1}}, "ground_state": {"method": "r²SCAN", "program": "our DFT code", "energy_above_hull_meV_per_atom": 0, "magnetic_order": "antiferromagnetic"}, "notes_on_the_results": {"notes": ["The remaining notes are on the crystal's structure and ground state.", "The crystal's relaxation began in space group Cmmm with 8 atoms in the primitive cell, and didn't keep that symmetry.", "The ground state's moments on uranium are the spins alone, without the orbital moments that spin–orbit coupling brings. The real moments on uranium, and their order, may be quite different, and in many such metals they vanish.", "The pattern of the opposed spins is in doubt, since the order that was lowest in rougher runs seems to lack a change of structure by which the ground state gained.", "Against the structure on which the magnetic orders were first compared, the lowest one's relaxation strains the crystal by up to 4.5%."]}, "run_times": {"this_property": ["Our DFT code, r²SCAN single point with Bader charges (16 atoms, 320 k-points, spin-polarised): 5.8 min on 16 vCPUs (Intel Xeon)."]}}